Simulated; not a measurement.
{"formula": "Fe2TiSb", "space_group": "Fm-3m", "property": "magnetocrystalline anisotropy and orbital moments", "method": {"name": "r²SCAN with spin–orbit coupling, in the projected form, by second variation, summed by tetrahedra", "program": "dft", "known_error": "On 20 ferromagnetic metals in our tests, given their measured structures and orders, it had the measured easy direction for 16 and the anisotropy constant within a factor of two for 10, but another order can reverse its sign. r²SCAN has no unique form for spins that can tilt. On 60 random magnets with small cells, in the DFT code but with smearing, older PAW data and coarser k-meshes, the spin–orbit part in its multicollinear form, which we trust less, differed from the projected form's by a median of 21%, and had the other sign for 6. In the projected form, second variation came within 10% of self-consistent runs for 56 of the 58 of those that had both."}, "notes": ["The anisotropy is for 0 K, and includes the dipolar energy. We haven't tested the orbital moments against measurements.", "The remaining notes are on the crystal's structure and ground state.", "r²SCAN puts the magnetic metals Cr, Fe and Co too low in energy beside many of their compounds, so one that has been made can seem unstable, most of all where that element is among its competing phases.", "r²SCAN can give a metal moments that are too large, or that the real one lacks, and can choose the wrong order."], "caution": "The crystal's structure or ground state is in some doubt; see the notes after the results.", "values": {"anisotropy_constant_MJ_per_m3": -0.52, "anisotropy_energy_meV_per_magnetic_atom": -0.091, "easy_plane_at_right_angles_to": "c", "direction_is_clear_of_the_k_point_error": true, "orbital_moments_μB": {"spins along c": {"Fe": 0.037}, "spins along a": {"Fe": 0.041}}}, "structure": {"cell": {"a": 6.065}, "sites": [["Fe", "8c", 0.25, 0.25, 0.25], ["Ti", "4a", 0, 0, 0], ["Sb", "4b", 0.5, 0.5, 0.5]], "relaxed_in": "r²SCAN", "starting_structure": "a calculated one from the Open Quantum Materials Database"}, "ground_state": {"method": "r²SCAN", "program": "dft", "energy_above_hull_meV_per_atom": 137, "magnetic_order": "antiferromagnetic"}, "notes_on_the_results": {"notes": ["In the calculated order, spins are opposed in 1/3 of the Fe–Fe pairs at 3.03 Å and in 2/3 at 4.29 Å. The real crystal's pattern can be another.", "Spin–orbit coupling is added to the collinear state by second variation. In r²SCAN the spin moments within atomic spheres are Fe ±1.72 μB.", "The spins lie in the plane at right angles to c. Along c they cost 0.091 meV per magnetic atom more, so K = −0.52 MJ/m³, to within about 0.02 from the k-points and how they are summed. The order has less symmetry than the crystal, and this is for the domain whose spins are reversed by the shortest step along [011] and kept by that along [110].", "In meV per magnetic atom, the energy along a less that along c is made of −0.052 from spin–orbit coupling in second variation with smearing, −0.007 from removing the smearing and −0.032 from the dipolar fields between the atoms (without a sample's shape). Half the change in each element's spin–orbit energy is Fe −0.077, Ti +0.009, Sb +0.016. That splits what two elements cause together equally between them, and would add up to the first part if second order were exact.", "Orbital moments are means over a site's atoms, projected on orthogonalised (Löwdin) atomic orbitals, in second variation, and positive where parallel to the atom's spin.", "The dipolar part is summed over the spin density of the run without spin–orbit coupling. It leaves out each atom's field on itself, taking an atom to be all the points that lie nearest to it. With touching spheres as the atoms, it would be −0.031 meV per magnetic atom, in place of −0.032.", "In its projected form, r²SCAN sees the spin density only along the direction that is being tested, so a tilt of the spins away from that direction has no exchange field.", "The finest k-mesh has 3,456 points. The directions' energies are summed on it by tetrahedra, which have no smearing but converge more slowly with the k-mesh. The density, the spin and orbital moments and the elements' shares have a Gaussian smearing of 0.1 eV. The PAW data and the cutoff, of 561 eV, are the defaults of the DFT code.", "The remaining notes are on the crystal's structure and ground state.", "In its magnetic order, a distortion strains the crystal by up to 2.4%, which is averaged out in the structure that is given."]}, "run_times": {"this_property": ["r²SCAN single point (8 atoms, 432 k-points, spin-polarised): 34 s on 4 vCPUs (Intel Xeon).", "NumPy and SciPy, dipolar sum over the spin density: 5 s on 4 vCPUs (Intel Xeon).", "r²SCAN single point with force-theorem magnetic anisotropy, continued from the converged state (8 atoms, 432 k-points, 3,456-point k-mesh for the non-self-consistent bands, spin-polarised): 5.6 min on 4 vCPUs (Intel Xeon).", "Together these used 25 vCPU-minutes."]}}